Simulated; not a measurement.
{"series": "HCOOH* → COOH* + H* on Ru(10-15)", "what_changes": "the layer that covers the face", "about": "These values are gathered from the members' own records, and the series may have further members that aren't given here. A pair of members is compared in the methods that have both. The methods disagree on it if two put it in opposite orders, each by more than any stated margin, and it's otherwise too close to tell if one is within that margin. Signs are counted likewise. A percentage is null where the mean size is within the margin. Agreement between methods doesn't show that they're right.", "quantities": [{"quantity": "the top above the free molecule, in eV", "methods_and_checks": ["Plane-wave PAW DFT. rev-vdW-DF2 made the structures and vibrations, from starts that learned potentials proposed, and r²SCAN+rVV10, optB88-vdW and RPBE are single points on those structures. optB88-vdW is close kin to rev-vdW-DF2, so their agreement shows little. RPBE has no dispersion, so it binds large fragments too weakly, to the slab and to each other. A star marks what is adsorbed. Energies are electronic, with no zero-point energy unless they say so. PET-MAD ran with D3 dispersion. A covered cell keeps its whole layer, and no barrier to getting through that is counted. Against 15 barriers of small molecules on Ru, Rh, Ir and NiAl, derived from measurements (three are those of functionals that match molecular beams, one of them RPBE), the mean absolute error was 0.41 eV (46% of the mean size) in rev-vdW-DF2, 0.50 (55%) in r²SCAN+rVV10, 0.35 (39%) in optB88-vdW and 0.16 (18%) in RPBE. On average rev-vdW-DF2 put the 7 from the gas 0.56 eV (77%) too low, the 5 splittings on the surface 0.29 eV (31%) too low and the 3 recombinations 0.28 eV (22%) too high. In rev-vdW-DF2, 29 differences between them of over 0.2 eV (0.87 on average) were 58% off, and 86% had the right sign. So rev-vdW-DF2 missed our pass mark (0.2 eV and 25%, with differences under 50% off and 85% right in sign). RPBE met it. Trends between faces are barely tested. No measured case had a halogen, a precursor or a large ligand, or was on Mo or a silicide. That check is of clean faces. Among spectators only two values were checked, water's binding among O on Ru and CO's barrier to burning among O on Rh (with 0.44 of a layer, against the measured 0.5), and the mean absolute error was 0.18 eV (20% of the mean size) in rev-vdW-DF2, 0.33 (37%) in r²SCAN+rVV10, 0.18 (21%) in optB88-vdW and 0.27 (30%) in RPBE. These are too few for a pass."], "members": [{"member": "none", "note": "The saddle's mode hardly changes the reacting C–H distance, so it's mainly another motion, such as a turn, a slide or an approach to the slab.", "rev-vdW-DF2": -1.11, "r²SCAN+rVV10": -1.36, "optB88-vdW": -1.1, "RPBE": -0.37}, {"member": "cymene*, 1 in the cell, or 0.6 a nm² (cymene is p-cymene, C10H14)", "note": "Its own record lists doubts.", "rev-vdW-DF2": -0.97, "r²SCAN+rVV10": -1.21, "optB88-vdW": -0.96, "RPBE": -0.14}, {"member": "chd*, 2 in the cell, or 1.2 a nm² (chd is 1,3-cyclohexadiene, C6H8)", "note": "The saddle's mode hardly changes the reacting C–H distance, so it's mainly another motion, such as a turn, a slide or an approach to the slab. Its own record lists doubts.", "rev-vdW-DF2": -0.96, "r²SCAN+rVV10": -1.16, "optB88-vdW": -0.97, "RPBE": -0.24}, {"member": "dmbd*, 2 in the cell, or 1.2 a nm² (dmbd is 2,3-dimethylbutadiene, C6H10)", "note": "Its own record lists doubts.", "r²SCAN+rVV10": -1.03, "optB88-vdW": -0.88, "RPBE": -0.1}, {"member": "dmpd*, 2 in the cell, or 1.2 a nm² (dmpd is 2,4-dimethylpentadienyl, C7H11)", "note": "Its own record lists doubts.", "rev-vdW-DF2": -0.86, "r²SCAN+rVV10": -1.02, "optB88-vdW": -0.93, "RPBE": -0.19}, {"member": "(Cp)*, 3 in the cell, or 1.8 a nm² (Cp is cyclopentadienyl, C5H5)", "note": "On the lowest proposed path DFT found no saddle, and its start relaxed straight to the products. Its own record lists doubts.", "rev-vdW-DF2": -1.16, "r²SCAN+rVV10": -1.42, "optB88-vdW": -1.15, "RPBE": -0.43}, {"member": "(EtCp)*, 3 in the cell, or 1.8 a nm² (EtCp is ethylcyclopentadienyl, C7H9)", "note": "The saddle's mode hardly changes the reacting C–H distance, so it's mainly another motion, such as a turn, a slide or an approach to the slab. Its own record lists doubts.", "rev-vdW-DF2": -1.17, "r²SCAN+rVV10": -1.39, "optB88-vdW": -1.17, "RPBE": -0.26}, {"member": "PhEt*, 3 in the cell, or 1.8 a nm² (PhEt is ethylbenzene, C8H10)", "note": "The saddle's mode hardly changes the reacting C–H distance, so it's mainly another motion, such as a turn, a slide or an approach to the slab. Its own record lists doubts.", "rev-vdW-DF2": -1.1, "r²SCAN+rVV10": -1.24, "optB88-vdW": -1.11, "RPBE": -0.5}, {"member": "acac*, 3 in the cell, or 1.8 a nm² (acac is acetylacetonate, C5H7O2)", "note": "The saddle's mode hardly changes the reacting C–H distance, so it's mainly another motion, such as a turn, a slide or an approach to the slab. Its own record lists doubts.", "rev-vdW-DF2": -1.34, "r²SCAN+rVV10": -1.61, "optB88-vdW": -1.26, "RPBE": -0.21}, {"member": "tmm*, 3 in the cell, or 2.2 a nm² (tmm is trimethylenemethane, C4H6)", "note": "Its own record lists doubts. ", "r²SCAN+rVV10": -0.94, "optB88-vdW": -0.68, "RPBE": 0.1}, {"member": "Me-amd*, 4 in the cell, or 2.4 a nm² (Me-amd is N,N'-dimethylacetamidinate, C4H9N2)", "note": "On the lowest proposed path DFT found no saddle, and its start relaxed straight to the products. Its own record lists doubts.", "rev-vdW-DF2": -0.69, "r²SCAN+rVV10": -0.95, "optB88-vdW": -0.69, "RPBE": 0.49}, {"member": "C2H5*, 8 in the cell, or 5.9 a nm²", "note": "Its own record lists doubts. ", "rev-vdW-DF2": 0.22, "r²SCAN+rVV10": -0.07, "optB88-vdW": 0.31, "RPBE": 1.84}, {"member": "CO*, 12 in the cell, or 8.9 a nm²", "note": "Its own record lists doubts. ", "rev-vdW-DF2": -0.35, "r²SCAN+rVV10": -0.75, "optB88-vdW": -0.26, "RPBE": 1.0}, {"member": "O*, 12 in the cell, or 8.9 a nm²", "note": "Its own record lists doubts. ", "rev-vdW-DF2": 0.02, "r²SCAN+rVV10": -0.08, "optB88-vdW": 0.02, "RPBE": 0.81}]}]}